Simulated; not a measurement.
{"material": "amorphous HfO₂", "defect": "interstitial Al", "method": "These results are calculated by density functional theory, in the hybrid HSE06 unless a key names another functional. The film is modelled by 6 periodic cells, with no surface, which were chosen from 12 for a low energy and a wide gap. First the learned potential PET-MAD-S 1.6 quenched them from the melt at about 70 K/ps, with springs to keep hot anions from pairing. r²SCAN then aged each by keeping whichever of over 100 local disturbances lowered it, and r²SCAN+rVV10 relaxed it to zero stress. Plain r²SCAN then relaxed its atoms once more. Each site is a random hollow of a cell. The film only relaxes about the defect, and isn't melted or annealed with it, so an impurity that was there during growth may be bonded otherwise. The search can move the defect by a bond or more, and to another place at each charge. Our plane-wave PAW DFT code relaxed each charge at fixed volume and spin, first in r²SCAN (500 eV) from distorted starts and from the neighbouring charges' structures, and then in HSE06 (450 eV) from the best of those, at Γ. Spin–orbit coupling and zero-point motion are left out. Charged cells have Kumagai and Oba's correction, and vertical levels that of Gake et al., both in our own code, with the film's dielectric constants from perturbation theory in r²SCAN, at Γ in one to three of its cells.", "known_error": "In our tests, mostly on vacancies, H and main-group guests in oxides and nitrides, a site's thermodynamic level in HSE06 moved by 0.05 eV in VASP at the same structures (root mean square), by 0.2 in a cell four times as large, and by 0.2 with 60% more starts, which moved a mean of six sites by 0.1. Most hardly moved, and a few by 1 eV or more. Those starts moved HSE06's vertical levels by 0.4 eV, and formation energies in both HSE06 and r²SCAN by 0.2, apart from two sites in Si₃N₄. Where we compared them, HSE06's gaps of such cells lay from about 1.5 eV under measured ones (SiO₂ and AlN) to about 1 over (Nb₂O₅), so whether a level near an edge is in a real film's gap isn't settled.", "check_against_measurements": "In HSE06, eleven vertical levels in amorphous oxides were 0.9 eV from measured absorption, photoemission and detrapping energies (root mean square), which misses our bar of 0.6, though an absorption also has the attraction that these leave out. The error in a change was 1.2 eV, against 2.1 for predicting none. HSE06's thermodynamic levels in two silicate glasses failed against redox potentials in melts: under 80% of pairs were in order, and changes were worse than predicting none. A melt compensates each charge and these cells don't, and the errors follow the defect's charge, by about 1 eV for each unit.", "definitions": "A level is the Fermi level at which two relaxed charges are equal in energy, whatever barrier lies between them. A vertical level keeps the atoms of its first charge, and has no attraction between electron and hole. Each method's edges are its own highest filled and lowest empty levels of the same cell with nothing added. They can be tail states, and they and the film's own traps can lie on the miscoordinated atoms that a fast quench leaves. U is the level at which a charge gains an electron less that at which it loses one. It is given only at sites where every carrier is on or beside the defect, and the spin on the Al changes in both steps with no bond between anions made or broken, so its mean needn't be the difference of the mean levels. A carrier counts as spread if under about half of it lies in a sphere of 15 atoms' volume. So small a cell can't hold a shallow, hydrogen-like state. A state with no unpaired electron is spin-restricted. Each method has its own state of each charge, which is the lowest that it found, except that one with a spread carrier has to be 0.7 eV lower to count, and one with a carrier trapped elsewhere 0.5 eV. Charges that weren't tried can be lower, as the film itself can trap further carriers. A bond is any contact within 0.45 Å of the covalent radii's sum that no third atom bridges at over 80°. Formation energies have the Fermi level at the method's own valence edge, and exchange atoms with fcc Al. They leave out what the glass itself gained, where undoing the defect shows a gain. If the Al held all the change, its formal valence would be the charge. An atom's spin or share is that in its Voronoi cell.", "charges_tried": ["+3", "+2", "+1"], "site": "5 of 6", "place_angstrom": [10.35, 10.36, 2.05], "the_host_cells_atoms_by_number_of_bonds_in_r2scan": {"Hf": {"5": 1, "6": 17, "7": 16, "8": 1, "9": 1}, "O": {"2": 2, "3": 48, "4": 22}}, "structure_before_relaxing_made_from_the_r2scan_host": {"lattice_angstrom": [[11.121, 0.202, -0.323], [0.203, 11.042, -0.149], [-0.323, -0.149, 10.817]], "positions_angstrom": {"Hf1": [4.98, 5.27, 3.17], "Hf2": [10.66, 5.91, 9.07], "Hf3": [10.78, 9.32, 4.62], "Hf4": [8.72, 0.39, 9.89], "Hf5": [2.32, 7.56, 9.04], "Hf6": [1.1, 0.61, 3.82], "Hf7": [5.89, 2.84, 9.09], "Hf8": [9.4, 3.11, 7.99], "Hf9": [2.0, 3.44, 8.98], "Hf10": [10.93, 4.09, 4.29], "Hf11": [3.6, 10.79, 1.56], "Hf12": [7.27, 9.58, 3.83], "Hf13": [7.41, 6.51, 8.43], "Hf14": [3.95, 2.83, 0.96], "Hf15": [3.06, 3.45, 5.33], "Hf16": [5.07, 8.08, 0.46], "Hf17": [4.77, 7.04, 6.09], "Hf18": [9.9, 5.91, 1.85], "Hf19": [1.32, 6.04, 6.31], "Hf20": [1.15, 1.34, 0.29], "Hf21": [9.69, 2.65, 1.61], "Hf22": [2.74, 8.35, 3.7], "Hf23": [10.43, 8.99, 8.41], "Hf24": [6.66, 0.23, 1.15], "Hf25": [2.11, 5.66, 0.87], "Hf26": [8.87, 1.4, 5.24], "Hf27": [3.83, 10.67, 5.91], "Hf28": [0.79, 0.04, 7.75], "Hf29": [7.2, 9.42, 6.94], "Hf30": [5.41, 1.33, 4.02], "Hf31": [8.52, 8.48, 0.38], "Hf32": [6.93, 5.32, 0.62], "Hf33": [4.43, 10.72, 9.2], "Hf34": [6.43, 3.91, 5.71], "Hf35": [0.59, 8.79, 1.26], "Hf36": [8.18, 6.65, 5.09], "O37": [8.67, 4.35, 1.07], "O38": [10.14, 7.97, 1.64], "O39": [5.57, 1.1, 10.1], "O40": [9.6, 5.77, 3.84], "O41": [1.12, 7.64, 5.08], "O42": [0.56, 7.69, 10.29], "O43": [5.56, 6.47, 1.66], "O44": [5.19, 10.17, 0.38], "O45": [9.01, 8.42, 4.2], "O46": [1.25, 2.38, 4.8], "O47": [3.94, 3.25, 9.78], "O48": [5.96, 7.8, 7.59], "O49": [0.91, 9.47, 3.23], "O50": [6.46, 4.76, 9.46], "O51": [1.7, 5.43, 9.55], "O52": [2.92, 0.15, 7.9], "O53": [0.31, 6.98, 7.92], "O54": [10.58, -0.02, 9.11], "O55": [3.12, 10.57, 3.61], "O56": [3.07, 6.75, 7.3], "O57": [9.07, 7.45, 9.44], "O58": [3.5, 6.95, 0.02], "O59": [9.49, 2.67, 3.74], "O60": [3.82, 1.52, 5.39], "O61": [0.0, 3.83, 8.78], "O62": [4.81, 3.33, 3.99], "O63": [5.56, 10.47, 4.6], "O64": [1.73, 7.18, 2.15], "O65": [0.06, 5.55, 0.54], "O66": [4.97, 1.23, 2.02], "O67": [7.13, 9.21, 1.81], "O68": [4.55, 5.03, 5.66], "O69": [10.21, 1.58, 6.78], "O70": [8.44, 3.38, 6.28], "O71": [6.57, 8.01, 5.03], "O72": [6.51, 7.24, 10.26], "O73": [10.36, 2.31, -0.39], "O74": [5.53, 10.49, 7.42], "O75": [10.8, 5.14, 6.0], "O76": [7.87, 2.03, 8.84], "O77": [2.0, 3.34, 0.27], "O78": [7.16, 0.42, 3.14], "O79": [8.53, 7.67, 6.91], "O80": [7.39, 10.06, 10.35], "O81": [1.75, 4.89, 4.66], "O82": [3.7, 8.69, 5.56], "O83": [8.36, -1.0, 8.35], "O84": [6.99, 5.67, 6.59], "O85": [2.42, 1.56, 2.18], "O86": [3.38, 4.58, 2.01], "O87": [4.05, 6.82, 4.01], "O88": [1.18, 1.61, 9.02], "O89": [6.84, 5.29, 4.09], "O90": [5.77, 3.83, 1.31], "O91": [3.92, 8.78, 2.04], "O92": [2.39, 3.99, 7.09], "O93": [8.87, 5.04, 8.53], "O94": [8.27, 1.39, 0.86], "O95": [10.12, 9.84, -0.04], "O96": [8.08, 10.58, 5.48], "O97": [11.11, 1.24, 1.8], "O98": [1.44, 9.28, 8.47], "O99": [1.82, 10.35, 0.72], "O100": [5.49, 3.0, 7.24], "O101": [10.67, 9.74, 6.53], "O102": [1.69, 10.79, 5.66], "O103": [6.91, 2.06, 5.01], "O104": [10.45, 11.26, 4.11], "O105": [3.31, 0.96, -0.1], "O106": [8.13, 6.72, 1.45], "O107": [3.96, 8.71, 9.39], "O108": [11.02, 4.19, 2.27], "Al109": [10.35, 10.36, 2.05]}}, "gap_in_hse06_ev": 5.72, "gap_in_r2scan_ev": 4.56, "levels": [{"charges": "+3/+2", "above_valence_edge_in_hse06_ev": 4.32, "below_conduction_edge_in_hse06_ev": 1.39, "above_valence_edge_in_r2scan_ev": 3.46}, {"charges": "+2/+1", "above_valence_edge_in_hse06_ev": 3.81, "below_conduction_edge_in_hse06_ev": 1.91, "above_valence_edge_in_r2scan_ev": 3.09}, {"charges": "+3/+1", "above_valence_edge_in_hse06_ev": 4.07, "below_conduction_edge_in_hse06_ev": 1.65, "above_valence_edge_in_r2scan_ev": 3.27}], "u_by_charge_in_hse06_ev": {"+2": -0.52}, "states_in_hse06": [{"charge": "+3", "unpaired_electrons": 0, "lowest_of_the_charges_tried_at_fermi_levels": "below 4.07 eV", "formation_energy_in_r2scan_ev": -8.63, "correction_included_in_hse06_ev": 1.07, "bonds_of_the_added_Al": "O at 1.73, O at 1.75, O at 1.75, O at 1.82 Å", "other_minima": [{"uncorrected_energy_over_this_in_hse06_ev": 0.07, "unpaired_electrons": 0}], "unpaired_electrons_tried_in_either_method": [0], "starts": {"HSE06": 2, "r²SCAN": 9}, "largest_force_ev_per_angstrom": 0.018, "relaxed_positions_of_atoms_that_moved_over_0.15_angstrom": {"Hf3": [10.7, 9.01, 4.35], "Hf4": [8.72, 0.52, 9.67], "Hf6": [1.43, 0.63, 3.81], "Hf7": [5.94, 2.94, 9.2], "Hf8": [9.4, 3.5, 7.51], "Hf10": [10.81, 3.9, 4.4], "Hf13": [7.31, 6.64, 8.48], "Hf14": [4.08, 2.77, 0.83], "Hf18": [9.97, 5.98, 2.03], "Hf19": [1.28, 5.9, 6.35], "Hf21": [9.83, 2.88, 1.5], "Hf23": [10.24, 8.89, 8.0], "Hf26": [8.71, 1.16, 4.91], "Hf29": [7.05, 9.45, 6.9], "Hf34": [6.3, 3.99, 5.74], "Hf35": [0.81, 8.63, 1.23], "Hf36": [8.13, 6.46, 5.22], "O38": [10.3, 7.99, 1.83], "O39": [5.73, 1.08, 10.13], "O40": [9.74, 5.72, 4.02], "O45": [8.88, 8.17, 4.2], "O47": [3.87, 3.13, 9.64], "O48": [5.86, 7.97, 7.73], "O50": [6.49, 4.9, 9.44], "O52": [2.87, -0.01, 7.95], "O53": [0.14, 6.84, 7.85], "O54": [10.46, -0.21, 8.95], "O55": [3.3, 10.5, 3.6], "O57": [9.08, 7.59, 9.5], "O59": [9.45, 2.53, 3.56], "O61": [-0.18, 3.76, 9.01], "O67": [7.29, 9.32, 1.84], "O68": [4.41, 5.05, 5.54], "O69": [9.94, 1.85, 6.32], "O70": [8.35, 4.3, 5.94], "O71": [6.51, 8.05, 5.16], "O73": [10.46, 2.1, -0.29], "O74": [5.5, 10.65, 7.42], "O75": [10.89, 4.69, 6.23], "O76": [8.03, 2.24, 8.73], "O80": [7.61, 10.12, 10.37], "O83": [8.27, -0.95, 8.23], "O84": [6.55, 5.86, 6.68], "O86": [3.54, 4.49, 1.93], "O87": [4.14, 6.93, 4.07], "O90": [5.96, 3.64, 0.76], "O93": [8.84, 5.26, 8.43], "O94": [8.59, 1.16, 1.13], "O95": [10.22, 10.02, 0.53], "O97": [11.18, 1.2, 1.96], "O98": [1.3, 9.13, 8.23], "O100": [5.54, 3.12, 7.33], "O101": [10.62, 9.75, 6.18], "O103": [6.96, 2.1, 5.21], "O104": [9.88, 10.77, 3.52], "O107": [3.81, 8.74, 9.47], "Al109": [10.02, 11.15, 1.83]}}, {"charge": "+2", "unpaired_electrons": 1, "carriers": "on or beside the defect", "formation_energy_in_r2scan_ev": -5.17, "correction_included_in_hse06_ev": 0.59, "bonds_of_the_added_Al": "O at 1.78, O at 1.82, O at 1.83, O at 1.88 Å", "atoms_with_most_spin": [{"atom": "Al109", "spin": 0.26}, {"atom": "Hf31", "spin": 0.18, "from_the_added_atom_angstrom": 3.1, "bonds": "O at 2.07, O at 2.07, O at 2.17, O at 2.20, O at 2.20, O at 2.24, O at 2.32 Å"}], "unpaired_electrons_tried_in_either_method": [1], "starts": {"HSE06": 1, "r²SCAN": 19}, "largest_force_ev_per_angstrom": 0.056, "relaxed_positions_of_atoms_that_moved_over_0.15_angstrom": {"Hf2": [10.61, 5.98, 9.21], "Hf3": [10.69, 9.03, 4.36], "Hf4": [8.7, 0.53, 9.69], "Hf6": [1.26, 0.59, 3.81], "Hf7": [5.97, 2.97, 9.22], "Hf8": [9.42, 3.53, 7.53], "Hf10": [10.82, 3.93, 4.38], "Hf12": [7.21, 9.43, 3.79], "Hf13": [7.33, 6.68, 8.49], "Hf14": [4.09, 2.8, 0.82], "Hf18": [9.98, 5.98, 2.01], "Hf21": [9.78, 2.86, 1.5], "Hf23": [10.21, 8.91, 8.02], "Hf26": [8.76, 1.16, 4.97], "Hf29": [7.03, 9.48, 6.85], "Hf31": [8.6, 8.58, 0.57], "Hf35": [0.81, 8.67, 1.21], "Hf36": [8.13, 6.47, 5.22], "O38": [10.32, 8.0, 1.81], "O39": [5.72, 1.1, 10.13], "O40": [9.75, 5.74, 4.01], "O45": [8.88, 8.19, 4.17], "O47": [3.88, 3.16, 9.63], "O48": [5.88, 7.99, 7.71], "O50": [6.52, 4.93, 9.43], "O53": [0.13, 6.86, 7.84], "O54": [10.42, -0.18, 8.92], "O57": [9.07, 7.62, 9.53], "O59": [9.43, 2.56, 3.59], "O61": [-0.16, 3.81, 9.02], "O62": [4.97, 3.35, 3.99], "O65": [0.12, 5.61, 0.68], "O67": [6.86, 9.13, 1.79], "O68": [4.42, 5.04, 5.55], "O69": [9.96, 1.82, 6.41], "O70": [8.36, 4.3, 5.95], "O73": [10.44, 2.16, -0.31], "O74": [5.47, 10.66, 7.4], "O75": [10.89, 4.69, 6.23], "O76": [8.03, 2.27, 8.75], "O80": [7.57, 10.1, 10.39], "O83": [8.22, -0.92, 8.23], "O84": [6.57, 5.87, 6.68], "O86": [3.55, 4.5, 1.94], "O90": [5.96, 3.68, 0.75], "O93": [8.86, 5.3, 8.42], "O94": [8.53, 1.21, 1.08], "O95": [10.28, 10.06, 0.42], "O96": [8.09, 10.43, 5.37], "O98": [1.3, 9.15, 8.25], "O100": [5.58, 3.14, 7.35], "O101": [10.6, 9.74, 6.2], "O103": [6.98, 2.09, 5.21], "O104": [10.16, 10.95, 3.62], "Al109": [9.87, 11.06, 1.82]}}, {"charge": "+1", "unpaired_electrons": 0, "carriers": "on or beside the defect", "lowest_of_the_charges_tried_at_fermi_levels": "above 4.07 eV", "formation_energy_in_r2scan_ev": -2.08, "correction_included_in_hse06_ev": 0.22, "bonds_of_the_added_Al": "O at 1.82, O at 1.88, O at 1.95, O at 1.95 Å", "unpaired_electrons_tried_in_either_method": [0, 2], "starts": {"HSE06": 1, "r²SCAN": 31}, "largest_force_ev_per_angstrom": 0.022, "relaxed_positions_of_atoms_that_moved_over_0.15_angstrom": {"Hf3": [10.65, 9.1, 4.29], "Hf4": [8.65, 0.53, 9.67], "Hf7": [5.95, 2.99, 9.22], "Hf8": [9.36, 3.55, 7.54], "Hf10": [10.76, 3.92, 4.39], "Hf12": [7.35, 9.41, 3.68], "Hf13": [7.32, 6.74, 8.46], "Hf14": [4.08, 2.81, 0.8], "Hf18": [9.99, 5.94, 1.97], "Hf21": [9.76, 2.82, 1.48], "Hf23": [10.09, 8.92, 7.93], "Hf26": [8.75, 1.2, 4.93], "Hf28": [0.78, -0.11, 7.73], "Hf29": [6.94, 9.55, 6.7], "Hf31": [8.64, 8.61, 0.61], "Hf32": [6.99, 5.46, 0.56], "Hf34": [6.28, 4.0, 5.73], "Hf35": [0.84, 8.68, 1.18], "Hf36": [8.12, 6.45, 5.19], "O38": [10.38, 7.94, 1.75], "O39": [5.75, 1.1, 10.12], "O40": [9.69, 5.68, 3.96], "O42": [0.69, 7.51, 10.33], "O45": [8.93, 8.1, 4.15], "O47": [3.87, 3.13, 9.6], "O48": [5.87, 8.04, 7.63], "O50": [6.52, 4.95, 9.4], "O52": [2.83, -0.01, 7.95], "O53": [0.13, 6.9, 7.86], "O54": [10.32, -0.18, 8.82], "O57": [9.12, 7.66, 9.51], "O59": [9.34, 2.6, 3.56], "O61": [-0.17, 3.8, 8.98], "O63": [5.69, 10.49, 4.83], "O64": [1.89, 7.08, 2.18], "O67": [6.78, 9.09, 1.76], "O68": [4.39, 5.04, 5.52], "O69": [9.93, 1.95, 6.33], "O70": [8.32, 4.32, 5.95], "O73": [10.41, 2.13, -0.34], "O74": [5.45, 10.71, 7.42], "O75": [10.85, 4.78, 6.21], "O76": [8.01, 2.29, 8.72], "O80": [7.57, 10.07, 10.39], "O83": [8.1, -0.89, 8.16], "O84": [6.54, 5.89, 6.67], "O86": [3.54, 4.52, 1.9], "O88": [1.08, 1.49, 9.02], "O90": [5.95, 3.69, 0.69], "O93": [8.85, 5.34, 8.41], "O94": [8.51, 1.21, 1.06], "O95": [10.33, 10.06, 0.36], "O96": [8.23, 10.4, 5.27], "O98": [1.26, 9.14, 8.36], "O100": [5.55, 3.16, 7.35], "O101": [10.64, 9.72, 6.17], "O103": [6.94, 2.09, 5.22], "O104": [10.38, 11.13, 3.72], "Al109": [9.83, 10.97, 1.86]}}]}